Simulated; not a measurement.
{"formula": "ZrNF", "space_group": "R-3m", "property": "spin–orbit splittings at the band edges", "method": {"name": "r²SCAN with spin–orbit coupling", "program": "dft", "known_error": "In our tests on 11 semiconductors with no atom heavier than tellurium, r²SCAN's split-off energies were typically 5% under the measured ones (in Carrier and Wei, arXiv:cond-mat/0403409), while its gaps are usually too narrow, and its spin splittings have had only one test against measurement (Sakano et al., arXiv:1205.3005)."}, "notes": ["The bands, and so the gap, were made self-consistent with spin–orbit coupling, with no atom moved.", "The crystal has an inversion, which with time reversal keeps every level twofold, so no band's spins are split.", "Coordinates of k are in the reciprocal axes of the conventional cell.", "The remaining notes are on the crystal's structure and ground state.", "The gap in r²SCAN is typically 20 to 30% too narrow, by our tests."], "caution": "The crystal's structure or ground state is in some doubt; see the notes after the results.", "structure": {"cell": {"a": 3.651, "c": 18.371}, "sites": [["Zr", "6c", 0, 0, 0.2362], ["N", "6c", 0, 0, 0.1199], ["F", "6c", 0, 0, 0.3673]], "relaxed_in": "r²SCAN", "starting_structure": "a calculated one from the Alexandria database"}, "values": {"r²SCAN_gap_without_the_coupling_eV": 2.44, "r²SCAN_gap_with_the_coupling_eV": 2.44, "valence_top_at": "near k = (0.33, 0.33, 0.25)", "conduction_bottom_at": "near k = (0.33, 0.33, 0.25)", "valence_spin_splitting_meV": 0, "valence_spin_splitting_coefficient_α_eV_Å": 0, "conduction_spin_splitting_meV": 0, "conduction_spin_splitting_coefficient_α_eV_Å": 0}, "ground_state": {"method": "r²SCAN", "program": "dft", "energy_above_hull_meV_per_atom": 40, "magnetic_order": "none"}, "notes_on_the_results": {"notes": ["Without the coupling, neither edge is a threefold level that lies clear of the other bands, so no split-off energy is given.", "The remaining notes are on the crystal's structure and ground state.", "The crystal lies 40 meV per atom above another structure of this formula, one from the Materials Project in space group P2_1/c."]}, "run_times": {"this_property": ["r²SCAN+SOC single point with band energies (6 atoms, 196 k-points, with a search for the band edges over many further k-points): 6 s on 16 vCPUs (AMD EPYC)."]}}